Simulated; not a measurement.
{"formula": "Y3CoAlS7", "space_group": "P6_3", "property": "relaxed structure and formation energy", "method": {"name": "r²SCAN", "program": "dft", "known_error": "On compounds other than oxides and halides in our tests, it missed measured formation enthalpies by 0.06 eV per atom and volumes by 1.6% on average. Its competing phases and elements may have used any of our builds. Put on one zero, their energies agreed within 0.13 meV per atom in nine of ten, but about one magnetic run in fifty ended in another state."}, "notes": ["A learned potential took the relaxation's first steps, and DFT finished it. No distortion of lower symmetry was looked for, except any that an order of spins or orbitals brings, so the crystal may be unstable against one.", "The hull is built from a list of measured and predicted phases of these elements, in the same method. Most of those were relaxed by a learned potential and then loosely by DFT, which in a few left the potential's cell as it was.", "In our tests the cohesive energies of 22 transition metals missed by 0.4 eV per atom on average, and a compound carries its elements' errors in proportion.", "A label such as S1 counts that element's sites, in the structure's order.", "Our list of phases has no other structure of this formula, so none was compared.", "Its gap is called direct or indirect in the zone of the magnetic cell, which is twice as large as the crystal's primitive cell and folds its bands.", "r²SCAN can choose the wrong magnetic order, or give one to a crystal that really has none."], "caution": "Some of these results are doubtful; see the notes after them.", "values": {"formation_energy_eV_per_atom": -1.832, "energy_above_hull_meV_per_atom": 29, "cohesive_energy_eV_per_atom": 5.28, "band_gap_eV": 0.68, "gap_is_direct": true, "least_direct_gap_eV": 0.68, "density_g_per_cm3": 3.91, "volume_Å3_per_atom": 20.44, "magnetic_order": "antiferromagnetic", "kind_of_order_is_decided_in_this_method": false, "net_moment_μB_per_formula_unit": 0.0, "dimensions_of_bonding": 3, "is_polar": true, "nearest_neighbours_Å": {"Al–S": 2.23, "Co–S": 2.44, "Y–S": 2.75}, "neighbours": {"Y": "7 S at 2.75 to 3.00 Å [2 more S at 3.84 to 3.87 Å]", "Co": "6 S (3 at 2.44 and 3 at 2.55 Å) [CoS₆ octahedron, angles 84 to 94°]", "Al": "4 S (1 at 2.23 and 3 at 2.24 Å) [AlS₄ tetrahedron, angles 103 to 115°]", "S1": "1 Al at 2.23 Å and 3 Y at 2.75 Å", "S2": "1 Al at 2.24 Å and 3 Y (1 at 2.77, 1 at 2.84 and 1 at 3.00 Å)", "S3": "2 Co at 2.44 and 2.55 Å and 3 Y (1 at 2.76, 1 at 2.77 and 1 at 2.87 Å)"}, "shortest_distances_of_other_pairs_Å": {"Co–Co": 3.07, "Y–Co": 3.33, "Y–Al": 3.57}, "lowest_mixture_of_other_formulas": [{"formula": "Y3AlS6", "space_group": "Cmc2_1", "share_of_atoms": 0.833, "formation_energy_eV_per_atom": -2.131, "structure_is_by_analogy": true}, {"formula": "CoS", "space_group": "F-43m", "share_of_atoms": 0.167, "formation_energy_eV_per_atom": -0.51, "structure_is_from": "our own calculations"}], "energy_above_that_mixture_meV_per_atom": 29}, "structure": {"cell": {"a": 9.6, "c": 6.146}, "sites": [["Y", "6c", 0.1543, 0.3777, 0], ["Co", "2a", 0, 0, 0.3281], ["Al", "2b", "1/3", "2/3", 0.426], ["S", "2b", "1/3", "2/3", 0.7887], ["S", "6c", 0.0912, 0.5698, 0.2713], ["S", "6c", 0.1019, 0.2351, 0.5929]], "relaxed_in": "r²SCAN", "before_relaxation": {"source": "a calculated one from the Materials Project", "space_group": "P6_3", "cell": {"a": 9.581, "c": 6.147}, "sites": [["Y", "6c", 0.1511, 0.374, 0], ["Co", "2a", 0, 0, 0.3433], ["Al", "2b", "1/3", "2/3", 0.4245], ["S", "2b", "1/3", "2/3", 0.7892], ["S", "6c", 0.0895, 0.5718, 0.2709], ["S", "6c", 0.094, 0.2224, 0.5982]]}}, "notes_on_the_results": {"notes": ["Its opposed spins lie so far apart that its lead over parallel ones probably comes from another filling of the orbitals, and not from their coupling, so the kind of order isn't decided.", "Through its 7 S, Y shares a face with 1 Co, edges with 4 Y, 1 Co and 1 Al, and corners with 6 Y, 1 Co and 2 Al. Through its 6 S, Co shares faces with 3 Y and 2 Co, edges with 3 Y, and corners with 3 Y. Through its 4 S, Al shares edges with 3 Y, and corners with 6 Y.", "The formation energy is relative to hcp Y (ferromagnetic in r²SCAN, unlike the real metal; the moments lower that metal by about 40 meV per Y atom), ferromagnetic fcc Co (lower in r²SCAN than its usual form), fcc Al and orthorhombic S₈.", "The relaxed crystal is itself among the listed phases, one from the Materials Project, and the Materials Project or the COD lists a sample in its space group.", "In its magnetic order, a distortion shifts atoms by up to 0.02 Å, which is averaged out in the structure that is given.", "Without a U, the gap in r²SCAN of a compound with moments on an open d shell can be several times too narrow."]}, "run_times": {"relaxation_and_ground_state": ["The learned potential PET-OMat, first guess at the structure, which DFT may not use (24 atoms): 10 s on 4 vCPUs (AMD EPYC).", "r²SCAN single point (24 atoms, 36 k-points, spin-polarised): 36 s on 4 vCPUs (AMD EPYC).", "r²SCAN single point, 20 runs: from 12 s (24 atoms, 112 k-points, light settings) to 5.1 min (48 atoms, 56 k-points, spin-polarised, light settings) on 16 vCPUs (AMD EPYC), summing to 25 min.", "r²SCAN relaxation, 5 runs (spin-polarised): from 26 s (24 atoms, 45 k-points, 7 steps) to 2.8 min (48 atoms, 24 k-points, 10 steps) on 16 vCPUs (AMD EPYC), summing to 7.5 min.", "r²SCAN single point, 3 runs (24 atoms, spin-polarised, light settings): from 24 s to 45 s (both of those: 112 k-points) on 16 vCPUs (AMD EPYC), summing to 1.7 min.", "r²SCAN single point with band energies, 2 runs (48 atoms, 40 k-points, spin-polarised): 2.5 min (bands at 21 k-points) and 3.6 min (bands at 56 k-points) on 16 vCPUs (AMD EPYC).", "Together these used 11 vCPU-hours."]}}